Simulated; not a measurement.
{"formula": "LiPdGa2", "space_group": "Fm-3m", "property": "optical response and colour of a metal", "method": {"name": "r²SCAN", "program": "dft", "known_error": "In our tests on 21 metals, its reflectance near 633 nm missed the measured one by 4 percentage points in the median, but by 19 to 28 in copper, TiN and AuAl₂, and in an earlier test by 38 in VN."}, "notes": ["The spectrum is that of independent particles, without local fields or spin–orbit coupling. The free electrons' damping isn't calculated, but taken as 0.1 eV. The transitions between bands are smeared by 0.1 eV, and their lifetimes, which would smooth peaks and dips, are left out.", "A reflectance is a flat surface's at normal incidence, and the colour is that of its mirror reflection in daylight. They and ε are means over polarisations. The film is free-standing and has that mean ε, and the sunlight is AM1.5G. The sphere is far smaller than the wavelength, and a value for a range is a mean over photon energy. The dip is the lowest clear local minimum from 390 to 750 nm, and its place is only rough.", "The lowest plasmon is taken as the first energy at which ε₁ rises through zero with an ε₂ under 2, or under 5 if that zero is sharp. The strongest peak of energy loss can lie far higher. Over 8 eV ε₁ often grazes zero, so the plasmon can be many eV wide, and another zero could have counted. Its energy hasn't been tested against measurement."], "structure": {"cell": {"a": 6.107}, "sites": [["Li", "4a", 0, 0, 0], ["Pd", "4b", 0.5, 0.5, 0.5], ["Ga", "8c", 0.25, 0.25, 0.25]], "relaxed_in": "r²SCAN", "starting_structure": "a measured one from the Crystallography Open Database"}, "values": {"unscreened_plasma_energy_of_free_electrons_eV": 7.24, "lowest_plasmon_eV": 13.66, "interband_onset_eV": null, "reflectance_percent": {"450 nm": 59, "550 nm": 54, "633 nm": 52, "650 nm": 54}, "permittivity_at_633_nm": {"ε1": -2.2, "ε2": 15}, "dip_in_reflectance": {"wavelength_nm": 600, "reflectance_percent": 50}, "interband_ε2": {"0.5 eV": 48, "0.75 eV": 20, "1 eV": 16, "1.25 eV": 13, "1.5 eV": 13, "2 eV": 15, "3 eV": 17, "5 eV": 5.9}, "plasmonic_quality_−ε1/ε2_at_633_nm": 0.15, "colour_CIELAB": {"L*": 78, "a*": -1, "b*": -6, "C*": 6}, "sunlight_absorbed_by_an_opaque_piece_percent": 32, "daylight_through_a_10_nm_film_percent": 24, "absorption_of_a_small_sphere_in_water_um2_per_um3": {"400 to 700 nm": 14, "700 to 1350 nm": 5.9}, "mean_interband_ε2_from_800_to_2500_nm": 19}, "ground_state": {"method": "r²SCAN", "program": "dft", "energy_above_hull_meV_per_atom": 8, "magnetic_order": "none"}, "notes_on_the_results": {"notes": ["The mean ε₁ first rises through zero at 2.07 eV, but with an ε₂ of 16 that is too damped to count as a plasmon. The lowest zero that is sharp, or has little loss, is the plasmon at 13.66 eV.", "Up to 8 eV, the mean ε₂ of the transitions between bands has local peaks of 20 at 2.4 eV and 7.3 at 6.8 eV. It is already over 1 at 0.3 eV, the lowest energy that is looked at, so no onset is given. A clear window, in which it stays under 1 just above the plasmon, is looked for only where the plasmon lies under 5 eV.", "Between 0.5 and 5 eV, a small sphere of it in water absorbs with its most prominent peak at 2.00 eV, where its cross-section for each volume is 14 μm² per μm³ and ε is −1.4 + 15i. By 5 eV that cross-section has risen further, to 81. The sphere's plasmon needs ε₁ near −3.5 and a small ε₂."]}, "run_times": {"this_property": ["r²SCAN single point with independent-particle optics (4 atoms, 1,024 k-points, 24 empty bands): 56 s on 4 vCPUs (AMD EPYC)."]}}